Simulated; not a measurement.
{"formula": "KLuPo2", "space_group": "R-3m", "property": "relaxed structure and formation energy", "method": {"name": "r²SCAN+rVV10", "program": "our DFT code", "known_error": "On compounds with a large volume per atom in our tests, it missed measured formation enthalpies by 0.06 eV per atom and volumes by 1.7% on average."}, "notes": ["A learned potential took the relaxation's first steps, and DFT finished it. No distortion of lower symmetry was looked for, except any that an order of spins or orbitals brings, so the crystal may be unstable against one.", "The values with spin–orbit coupling rest on a further run, with no atom moved. All the others leave it out. In our tests on six compounds, our DFT code and VASP differed by 0.01 eV per atom on average in the coupling's effect on the formation energy.", "The hull is built from a list of measured and predicted phases of these elements, in the same method. Most of those were relaxed by a learned potential and then loosely by DFT, which in a few left the potential's cell as it was.", "Without spin–orbit coupling, which lowers free atoms of Tl, Pb, Bi and Po, the cohesive energy is too high.", "The density takes Po's mass number as 209.", "Our list of phases has no other structure of this formula, so none was compared.", "Nearly all the compounds of Po from which the hull is built are copies of like elements' compounds, so a missing competing phase is likelier than usual.", "Polonium has no stable isotope, so this crystal is radioactive.", "Without spin–orbit coupling, the gap in r²SCAN+rVV10 of a compound of Pb, Bi or Po can be far wider than the real one, as it is in PbTe and Bi₂Te₃.", "With spin–orbit coupling a gap in r²SCAN+rVV10 is usually too narrow, so it needn't be nearer the real one than the gap without."], "structure": {"cell": {"a": 4.489, "c": 24.852}, "sites": [["K", "3a", 0, 0, 0], ["Lu", "3b", 0, 0, 0.5], ["Po", "6c", 0, 0, 0.2367]], "relaxed_in": "r²SCAN+rVV10", "before_relaxation": {"source": "a guess, made by putting other elements into another crystal's structure, with its cell estimated from like compounds, by learned potentials and a fit to DFT's volumes", "space_group": "R-3m", "cell": {"a": 4.506, "c": 24.935}, "sites": [["K", "3a", 0, 0, 0], ["Lu", "3b", 0, 0, 0.5], ["Po", "6c", 0, 0, 0.2363]]}}, "values": {"formation_energy_eV_per_atom": -1.283, "energy_above_hull_meV_per_atom": 0, "cohesive_energy_eV_per_atom": 3.88, "band_gap_eV": 1.41, "gap_is_direct": false, "least_direct_gap_eV": 2.03, "density_g_per_cm3": 7.26, "volume_Å3_per_atom": 36.14, "magnetic_order": "none", "formation_energy_with_spin_orbit_eV_per_atom": -1.178, "band_gap_with_spin_orbit_eV": 0.58, "least_direct_gap_with_spin_orbit_eV": 1.22, "dimensions_of_bonding": 3, "is_polar": false, "nearest_neighbours_Å": {"Lu–Po": 3.12, "K–Po": 3.53}, "neighbours": {"K": "6 Po at 3.53 Å [octahedron, angles 79 to 101°]", "Lu": "6 Po at 3.12 Å [octahedron]", "Po": "3 Lu at 3.12 Å and 3 K at 3.53 Å"}, "lowest_mixture_of_other_formulas": [{"formula": "Lu2Po3", "space_group": "Fddd", "share_of_atoms": 0.625, "formation_energy_eV_per_atom": -1.201, "structure_is_by_analogy": true}, {"formula": "K2Po", "space_group": "Pnma", "share_of_atoms": 0.375, "formation_energy_eV_per_atom": -1.07, "structure_is_by_analogy": true}], "energy_above_that_mixture_meV_per_atom": -131}, "notes_on_the_results": {"notes": ["The formation energy is relative to bcc K, hcp Lu (ferromagnetic in r²SCAN+rVV10, unlike the real metal; the moments lower that metal by about 25 meV per Lu atom) and simple cubic Po.", "The relaxed crystal is itself among the listed phases, one built by analogy with a form of KErTe₂.", "No moments survive from a start with parallel spins.", "The band gap is indirect, from Γ to the zone-boundary point k = (0, 0.5, 1). The least direct gap lies at Γ. Here k is in the reciprocal axes of the conventional cell."]}, "run_times": {"relaxation_and_ground_state": ["The learned potential PET-MAD, first guess at the structure, which DFT may not use (4 atoms): 21 s on 4 vCPUs (AMD EPYC).", "Our DFT code, r²SCAN+rVV10 single point, 2 runs (4 atoms): 11 s (49 k-points) and 26 s (64 k-points, spin-polarised) on 4 vCPUs (Intel Xeon).", "Our DFT code, r²SCAN+rVV10 relaxation, 2 runs (4 atoms): 48 s (338 k-points, 3 steps) and 93 s (64 k-points, 11 steps) on 4 vCPUs (Intel Xeon).", "Our DFT code, r²SCAN+rVV10 single point with band energies, 2 runs (4 atoms, 64 k-points): 13 s (bands at 8 k-points) and 18 s (bands at 51 k-points) on 4 vCPUs (Intel Xeon).", "Our DFT code, r²SCAN+rVV10+SOC single point with band energies (4 atoms, 49 k-points, bands at 9 k-points): 45 s on 4 vCPUs (Intel Xeon).", "Our DFT code, r²SCAN+rVV10+SOC single point with band energies (4 atoms, 49 k-points, with a search for the band edges over many further k-points): 68 s on 16 vCPUs (Intel Xeon).", "Together these used 36 vCPU-minutes."]}}